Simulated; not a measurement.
{"formula": "Na2BeGeAs2", "space_group": "P3m1", "property": "relaxed structure and formation energy", "method": {"name": "r²SCAN", "program": "dft", "known_error": "On compounds other than oxides and halides in our tests, it missed measured formation enthalpies by 0.06 eV per atom and volumes by 1.6% on average. Its competing phases and elements may have used any of our builds. Put on one zero, their energies agreed within 0.13 meV per atom in nine of ten, but about one magnetic run in fifty ended in another state."}, "notes": ["A learned potential took the relaxation's first steps, and DFT finished it. No distortion of lower symmetry was looked for, except any that an order of spins or orbitals brings, so the crystal may be unstable against one.", "The hull is built from a list of measured and predicted phases of these elements, in the same method. Most of those were relaxed by a learned potential and then loosely by DFT, which in a few left the potential's cell as it was.", "A label such as Na1 counts that element's sites, in the structure's order.", "Our list of phases has no other structure of this formula, so none was compared.", "The gap in r²SCAN is typically 20 to 30% too narrow, by our tests."], "values": {"formation_energy_eV_per_atom": -0.43, "energy_above_hull_meV_per_atom": 17, "cohesive_energy_eV_per_atom": 3.03, "band_gap_eV": 1.36, "gap_is_direct": false, "least_direct_gap_eV": 1.59, "density_g_per_cm3": 3.61, "volume_Å3_per_atom": 21.28, "magnetic_order": "none", "dimensions_of_bonding": 3, "is_polar": true, "nearest_neighbours_Å": {"Be–As": 2.19, "Ge–As": 2.51, "Na–As": 3.06}, "neighbours": {"Na1": "6 As (3 at 3.06 and 3 at 3.14 Å) and 3 Be at 3.13 Å [NaAs₆ octahedron, angles 74 to 105°]", "Na2": "3 As at 3.14 Å, 3 Be at 3.15 Å and 3 Ge at 3.23 Å", "Be": "3 As at 2.19 Å [BeAs₃ trigonal plane]", "Ge": "3 As at 2.51 Å and 3 Na at 3.23 Å", "As1": "3 Ge at 2.51 Å and 3 Na at 3.06 Å [AsGe₃Na₃ octahedron, angles 76 to 98°]", "As2": "3 Be at 2.19 Å and 6 Na at 3.14 Å [AsBe₃Na₆ tricapped trigonal prism]"}, "shortest_distances_of_other_pairs_Å": {"Na–Na": 3.79, "Be–Be": 3.79, "Ge–Ge": 3.79}, "lowest_mixture_of_other_formulas": [{"formula": "NaBeAs", "space_group": "P6_3/mmc", "share_of_atoms": 0.5, "formation_energy_eV_per_atom": -0.533, "structure_is_from": "the Materials Project"}, {"formula": "Na2Ge3As3", "space_group": "C2/m", "share_of_atoms": 0.296, "formation_energy_eV_per_atom": -0.315, "structure_is_by_analogy": true}, {"formula": "Na5GeAs3", "space_group": "P2_1/c", "share_of_atoms": 0.167, "formation_energy_eV_per_atom": -0.524, "structure_is_from": "the Materials Project"}, {"formula": "Ge", "share_of_atoms": 0.037}], "energy_above_that_mixture_meV_per_atom": 17}, "structure": {"cell": {"a": 3.793, "c": 10.25}, "sites": [["Na", "1a", 0, 0, 0], ["Na", "1a", 0, 0, 0.4392], ["Be", "1b", "1/3", "2/3", 0.2179], ["Ge", "1c", "2/3", "1/3", 0.6711], ["As", "1b", "1/3", "2/3", 0.791], ["As", "1c", "2/3", "1/3", 0.2192]], "relaxed_in": "r²SCAN", "before_relaxation": {"source": "a calculated one from the Open Quantum Materials Database", "space_group": "P3m1", "cell": {"a": 3.814, "c": 10.318}, "sites": [["Na", "1a", 0, 0, 0], ["Na", "1a", 0, 0, 0.4389], ["Be", "1b", "1/3", "2/3", 0.2184], ["Ge", "1c", "2/3", "1/3", 0.6675], ["As", "1b", "1/3", "2/3", 0.7899], ["As", "1c", "2/3", "1/3", 0.2197]]}}, "notes_on_the_results": {"notes": ["Through its 6 As, Na1 shares a face with 1 Na, edges with 6 Na, 3 Be and 3 Ge, and corners with 6 Na (Na–As–Na 139°), 3 Be and 3 Ge. Through its 3 As, Na2 shares a face with 1 Na, edges with 3 Be, and corners with 12 Na (Na–As–Na 74 to 139°) and 3 Be. Through its 3 As, Be shares edges with 6 Na, and corners with 6 Na and 6 Be (Be–As–Be 120°). Through its 3 As, Ge shares edges with 3 Na, and corners with 3 Na and 6 Ge (Ge–As–Ge 98°).", "The formation energy is relative to bcc Na, hcp Be, diamond Ge and black As (not its usual form).", "No moments survive from a start with parallel spins.", "The band gap is indirect, from a point near k = (0.15, 0.12, 0.5) to L. The least direct gap lies at A. Here k is in the reciprocal axes of the conventional cell."]}, "run_times": {"relaxation_and_ground_state": ["The learned potential PET-MAD, first guess at the structure, which DFT may not use (6 atoms): 13 s on 4 vCPUs (Intel Xeon).", "r²SCAN single point, 2 runs (6 atoms): 5 s (72 k-points, spin-polarised) and 16 s (400 k-points) on 4 vCPUs.", "r²SCAN relaxation (6 atoms, 72 k-points, 6 steps): 22 s on 4 vCPUs (Intel Xeon).", "r²SCAN single point with band energies, 3 runs (6 atoms, 72 k-points): from 8 s (bands at 21 k-points) to 11 s (bands at 58 k-points) on 4 vCPUs, summing to 28 s.", "Together these used 5.6 vCPU-minutes."]}}